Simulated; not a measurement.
{"formula": "ZnS", "space_group": "P6_3mc", "property": "relaxed structure and formation energy", "method": {"name": "r²SCAN", "program": "dft", "known_error": "On compounds other than oxides and halides in our tests, it missed measured formation enthalpies by 0.06 eV per atom and volumes by 1.6% on average. Its competing phases and elements may have used one too. Put on one zero, their energies agreed within 0.13 meV per atom in nine of ten, but about one magnetic run in fifty ended in another state."}, "notes": ["A learned potential took the relaxation's first steps, and DFT finished it. No distortion of lower symmetry was looked for, except any that an order of spins or orbitals brings, so the crystal may be unstable against one.", "The hull is built from a list of measured and predicted phases of these elements, in the same method. Most of those were relaxed by a learned potential and then loosely by DFT, which in a few left the potential's cell as it was.", "A label such as Zn1 counts that element's sites, in the structure's order.", "The formation energy is relative to hcp Zn and orthorhombic S₈.", "The gap in r²SCAN is typically 20 to 30% too narrow, by our tests."], "values": {"formation_energy_eV_per_atom": -0.981, "energy_above_hull_meV_per_atom": 0, "cohesive_energy_eV_per_atom": 3.19, "band_gap_eV": 2.71, "gap_is_direct": true, "least_direct_gap_eV": 2.71, "density_g_per_cm3": 4.13, "volume_Å3_per_atom": 19.57, "magnetic_order": "none", "dimensions_of_bonding": 3, "is_polar": true, "nearest_neighbours_Å": {"Zn–S": 2.33}, "neighbours": {"Zn1, Zn2, Zn3, Zn4, Zn5, Zn6, Zn7, Zn8, Zn9 and Zn10": "4 S at 2.33 to 2.34 Å [ZnS₄ tetrahedron]", "S1, S2, S3, S4, S5, S6, S7, S8, S9 and S10": "4 Zn at 2.33 to 2.34 Å"}, "shortest_distances_of_other_pairs_Å": {"Zn–Zn": 3.81}, "lowest_mixture_of_other_formulas": [{"formula": "ZnS2", "space_group": "Pa-3", "share_of_atoms": 0.75, "formation_energy_eV_per_atom": -0.51, "structure_is_from": "the Materials Project"}, {"formula": "Zn", "share_of_atoms": 0.25}], "energy_above_that_mixture_meV_per_atom": -599}, "measured": ["Measured on ZnS (zinc blende, F-43m): band gap 3.68 eV (direct, bulk).", "Measured on ZnS (sphalerite, F-43m): band gap 3.6 eV.", "Measured on ZnS (sphalerite, F-43m): band gap 3.7 eV (0 K).", "Measured on ZnS (sphalerite, F-43m): band gap 3.6 eV (at Γ).", "Measured on ZnS (zincblende, F-43m): band gap 3.68 eV (300 K).", "Measured on ZnS (β, F-43m): band gap 3.6 eV (0 K).", "Measured on ZnS (phase not stated): cohesive energy 3.18 eV per atom (bulk 3D crystal).", "Measured on ZnS (zinc blende, F-43m): cohesive energy 609 kJ/mol.", "Measured on ZnS (phase not stated): cohesive energy 3.18 eV per atom (printed per chemical bond, four bonds per atom pair).", "Measured on ZnS (wurtzite, P63mc): density 4.09 g/cm³ (natural mineral).", "Measured on ZnS (wurtzite, P63mc): density 4.1 g/cm³ (synthetic).", "Measured on ZnS (phase not stated): density 3980 kg/m³ (298 K).", "Measured on ZnS (phase not stated): formation enthalpy -205.98 kJ/mol, or -1.0674 eV/atom (298.15 K).", "Measured on ZnS (phase not stated): formation enthalpy -206 kJ/mol (298 K).", "Measured on ZnS (phase not stated): formation enthalpy -202.9 kJ/mol, or -1.051 eV/atom (298 K).", "Measured on ZnS (16-layer polytype, P63mc): volume 19.78 Å³/atom (diffraction).", "Measured on ZnS (8-layer polytype, P63mc): volume 19.71 Å³/atom (diffraction).", "Measured on ZnS (4-layer polytype, P63mc): volume 19.81 Å³/atom (diffraction)."], "structure": {"cell": {"a": 3.811, "c": 62.244}, "sites": [["Zn", "2a", 0, 0, 0], ["Zn", "2a", 0, 0, 0.15], ["Zn", "2a", 0, 0, 0.2999], ["Zn", "2b", "1/3", "2/3", 0.05], ["Zn", "2b", "1/3", "2/3", 0.1999], ["Zn", "2b", "1/3", "2/3", 0.3499], ["Zn", "2b", "1/3", "2/3", 0.45], ["Zn", "2b", "1/3", "2/3", 0.6], ["Zn", "2b", "1/3", "2/3", 0.7499], ["Zn", "2b", "1/3", "2/3", 0.9], ["S", "2a", 0, 0, 0.0375], ["S", "2a", 0, 0, 0.1874], ["S", "2a", 0, 0, 0.3374], ["S", "2b", "1/3", "2/3", 0.0875], ["S", "2b", "1/3", "2/3", 0.2374], ["S", "2b", "1/3", "2/3", 0.3874], ["S", "2b", "1/3", "2/3", 0.4875], ["S", "2b", "1/3", "2/3", 0.6375], ["S", "2b", "1/3", "2/3", 0.7874], ["S", "2b", "1/3", "2/3", 0.9375]], "relaxed_in": "r²SCAN", "before_relaxation": {"source": "a calculated one from the Materials Project", "space_group": "P6_3mc", "cell": {"a": 3.809, "c": 62.264}, "sites": [["Zn", "2a", 0, 0, 0], ["Zn", "2a", 0, 0, 0.15], ["Zn", "2a", 0, 0, 0.3], ["Zn", "2b", "1/3", "2/3", 0.05], ["Zn", "2b", "1/3", "2/3", 0.2], ["Zn", "2b", "1/3", "2/3", 0.35], ["Zn", "2b", "1/3", "2/3", 0.45], ["Zn", "2b", "1/3", "2/3", 0.6], ["Zn", "2b", "1/3", "2/3", 0.75], ["Zn", "2b", "1/3", "2/3", 0.9], ["S", "2a", 0, 0, 0.0375], ["S", "2a", 0, 0, 0.1875], ["S", "2a", 0, 0, 0.3375], ["S", "2b", "1/3", "2/3", 0.0875], ["S", "2b", "1/3", "2/3", 0.2375], ["S", "2b", "1/3", "2/3", 0.3874], ["S", "2b", "1/3", "2/3", 0.4875], ["S", "2b", "1/3", "2/3", 0.6375], ["S", "2b", "1/3", "2/3", 0.7875], ["S", "2b", "1/3", "2/3", 0.9375]]}}, "notes_on_the_results": {"notes": ["Through its 4 S, each Zn shares corners with 12 Zn (Zn–S–Zn 109 to 110°).", "Another structure of this formula, a measured one (COD 9000107) in space group F-43m, is level with the crystal, and has nearly the same volume.", "No moments survive from a start with parallel spins.", "The band gap is direct, at Γ."]}, "run_times": {"relaxation_and_ground_state": ["The learned potential PET-MAD, first guess at the structure, which DFT may not use (40 atoms): 12 s on 4 vCPUs (AMD EPYC).", "r²SCAN single point, 2 runs (40 atoms): 21 s (100 k-points) and 22 s (36 k-points, spin-polarised) on 16 vCPUs (AMD EPYC).", "r²SCAN relaxation (40 atoms, 36 k-points, 4 steps): 17 s on 16 vCPUs (AMD EPYC).", "r²SCAN single point with band energies, 2 runs (40 atoms, 36 k-points): 14 s (bands at 6 k-points) and 26 s (bands at 28 k-points) on 16 vCPUs (AMD EPYC).", "Together these used 27 vCPU-minutes."]}}